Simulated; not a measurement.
{"formula": "TbAg(C2O4)(SO4)·H2O", "space_group": "C2/m", "property": "electric field gradients and quadrupole couplings", "method": {"name": "r²SCAN+rVV10", "program": "our DFT code", "known_error": "In our tests on 74 crystals, 83 quadrupole couplings of various elements lay typically 10% from the measured ones, and within 25% four times in five, though small ones can be far off."}, "notes": ["The gradients are for atoms at rest. Vzz is the tensor's principal value of largest size. A coupling is the size of eQVzz/h, for the isotope's tabulated quadrupole moment Q (Stone, IAEA, INDC(NDS)-0833, 2021). A site's number counts its element's sites in the structure's order.", "Our tests had no ²H. Where water or a CH₃, NH₃ or NH₄ group turns, a measured coupling is an average, and can be far smaller.", "Any hyperfine field from the 4f moments of Tb is left out.", "The remaining notes are on the crystal's structure and ground state.", "Tb is calculated as trivalent, with its 4f electrons held in the core, so their moment and levels are left out. Its PAW file is pslibrary's, regenerated with an added f projector that was set by agreement with VASP.", "Tb's filled 4f level can really lie above the anions' bands, and narrow the gap greatly.", "r²SCAN+rVV10 puts Cu's and Ag's filled d levels too high, so such a compound's gap is typically 0.8 to 1.5 eV too narrow, and can close."], "caution": "Some of these results are doubtful; see the notes after them.", "values": {"sites": {"Ag": {"Vzz_1e21_V_per_m2": 9.39, "asymmetry": 0.75}, "Tb": {"Vzz_1e21_V_per_m2": null}, "H1": {"Vzz_1e21_V_per_m2": 4.1, "asymmetry": 0.14, "isotope": "2H", "quadrupole_coupling_size_MHz": 0.283, "highest_NQR_line_MHz": 0.222}, "H2": {"Vzz_1e21_V_per_m2": 3.43, "asymmetry": 0.16, "isotope": "2H", "quadrupole_coupling_size_MHz": 0.237, "highest_NQR_line_MHz": 0.187}, "C1": {"Vzz_1e21_V_per_m2": 3.75, "asymmetry": 0.37}, "C2": {"Vzz_1e21_V_per_m2": 3.61, "asymmetry": 0.25}, "S": {"Vzz_1e21_V_per_m2": -1.6, "asymmetry": 0.13, "isotope": "33S", "quadrupole_coupling_size_MHz": 2.68, "highest_NQR_line_MHz": 1.34}, "O1": {"Vzz_1e21_V_per_m2": -10.6, "asymmetry": 0.66, "Vzz_axis": "at 89° to its shortest bond (to C)", "isotope": "17O", "quadrupole_coupling_size_MHz": 6.55, "highest_NQR_line_MHz": 1.83}, "O2": {"Vzz_1e21_V_per_m2": -10.5, "asymmetry": 0.68, "Vzz_axis": "at 89° to its shortest bond (to C)", "isotope": "17O", "quadrupole_coupling_size_MHz": 6.5, "highest_NQR_line_MHz": 1.81}, "O3": {"Vzz_1e21_V_per_m2": 13.8, "asymmetry": 0.01, "Vzz_axis": "towards a neighbouring S", "isotope": "17O", "quadrupole_coupling_size_MHz": 8.52, "highest_NQR_line_MHz": 2.56}, "O4": {"Vzz_1e21_V_per_m2": -14.2, "asymmetry": 0.71, "Vzz_axis": "along b", "isotope": "17O", "quadrupole_coupling_size_MHz": 8.77, "highest_NQR_line_MHz": 2.43}, "O5": {"Vzz_1e21_V_per_m2": 13.4, "asymmetry": 0.06, "Vzz_axis": "towards a neighbouring S", "isotope": "17O", "quadrupole_coupling_size_MHz": 8.29, "highest_NQR_line_MHz": 2.48}, "O6": {"Vzz_1e21_V_per_m2": -9.87, "asymmetry": 0.9, "Vzz_axis": "at 89° to its shortest bond (to C)", "isotope": "17O", "quadrupole_coupling_size_MHz": 6.11, "highest_NQR_line_MHz": 1.64}, "O7": {"Vzz_1e21_V_per_m2": 13.8, "asymmetry": 0.12, "Vzz_axis": "towards a neighbouring S", "isotope": "17O", "quadrupole_coupling_size_MHz": 8.55, "highest_NQR_line_MHz": 2.56}}}, "structure": {"cell": {"a": 13.526, "b": 6.876, "c": 9.011, "beta": 116.12}, "sites": [["Ag", "4i", 0.0818, 0, 0.1665], ["Tb", "4i", 0.2444, 0, 0.7623], ["H", "4i", 0.3053, 0, 0.4813], ["H", "4i", 0.4179, 0, 0.6416], ["C", "4g", 0, 0.39, 0], ["C", "4i", 0.0182, 0, 0.4305], ["S", "4i", 0.3283, 0, 0.2031], ["O", "4i", 0.0557, 0, 0.7154], ["O", "4i", 0.1198, 0, 0.4723], ["O", "4i", 0.2561, 0, 0.0229], ["O", "4i", 0.3378, 0, 0.6006], ["O", "4i", 0.4441, 0, 0.238], ["O", "8j", 0.0896, 0.3083, 0.0892], ["O", "8j", 0.1986, 0.3274, 0.7217]], "relaxed_in": "r²SCAN+rVV10", "starting_structure": "a calculated one from the Materials Project"}, "ground_state": {"method": "r²SCAN+rVV10", "program": "our DFT code", "energy_above_hull_meV_per_atom": 54, "magnetic_order_without_4f_moments": "none"}, "notes_on_the_results": {"notes": ["In 10²¹ V/m², Vzz comes out as +4.35 (asymmetry 0.39) at Tb. That isn't given as a value, since the 4f electrons are frozen as a round shell, which leaves out their own gradient.", "By Löwdin's projections, O3's p orbital along the axis of Vzz holds 1.44 electrons, and the two across it 1.79 each on average; O4's p orbital along the axis of Vzz holds 1.93 electrons, and the two across it 1.56 each on average; O7's p orbital along the axis of Vzz holds 1.45 electrons, and the two across it 1.79 each on average. These counts move charge from anions to cations, so they compare only between sites with like neighbours, and to about 0.03 electron. In our tests such counts followed large changes of a gradient, but not always those of about 10%.", "Where the asymmetry is near 1, Vzz's sign and axis say little."]}, "run_times": {"this_property": ["Our DFT code, r²SCAN+rVV10 single point with electric field gradients (32 atoms, 108 k-points): 18 s on 16 vCPUs (AMD EPYC).", "Our DFT code, r²SCAN+rVV10 single point (32 atoms, 108 k-points): 25 s on 16 vCPUs (AMD EPYC).", "Together these used 11 vCPU-minutes."]}}